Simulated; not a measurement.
{"formula": "KEu(SO4)2", "space_group": "P-1", "property": "effective masses", "method": {"name": "r²SCAN without spin–orbit coupling or phonons, as the bare bands' conductivity masses, averaged over each edge's carriers at 300 K", "program": "The DFT code and BoltzTraP2 26.3.1"}, "notes": ["A carrier's mass is the harmonic mean over directions.", "The distance to the next band is the least at one k-point, among the states within 0.1 eV of the edge.", "A density-of-states mass is that of one band with both spins which would hold as many carriers.", "Spin–orbit coupling on its heavy atoms can change the masses markedly.", "The moments are held in their order, which a real crystal may have lost at 300 K. Another order, even of nearly the same energy, can halve or double a heavy mass.", "Values are capped at 50 mₑ. A heavier mass is only rough, and the interpolation's noise can make it far too light.", "Coordinates of k are in the reciprocal axes of the conventional cell.", "The remaining notes are on the crystal's structure and ground state.", "r²SCAN puts Eu's filled 4f levels too high, which narrows the gap of a compound of divalent Eu or closes it, and its volume can be 5% too small. It also binds trivalent Eu too weakly, by about 0.6 eV for each Eu atom beyond its usual error, in our test against measurement.", "Beside the open 4f shell of trivalent Ce, Eu or Yb, the gap in r²SCAN usually opens at the 4f levels, and was 4 to 8 times too narrow in our tests on five oxides.", "r²SCAN can choose the wrong magnetic order, or give one to a crystal that really has none."], "caution": "Some of these results are doubtful; see the notes after them.", "structure": {"cell": {"a": 5.477, "b": 6.883, "c": 8.833, "alpha": 97.54, "beta": 93.21, "gamma": 89.12}, "sites": [["K", "2i", 0.2539, 0.3332, 0.2995], ["Eu", "2i", 0.2077, 0.196, 0.7751], ["S", "2i", 0.2573, 0.8176, 0.4379], ["S", "2i", 0.2609, 0.7233, 0.947], ["O", "2i", 0.0462, 0.6821, 0.432], ["O", "2i", 0.1077, 0.6787, 0.0703], ["O", "2i", 0.1807, 0.9618, 0.3335], ["O", "2i", 0.1705, 0.9044, 0.8905], ["O", "2i", 0.2477, 0.5609, 0.8197], ["O", "2i", 0.3145, 0.9116, 0.5942], ["O", "2i", 0.4747, 0.7042, 0.3823], ["O", "2i", 0.4816, 0.2514, 0.9933]], "relaxed_in": "r²SCAN", "starting_structure": "a guess, made by putting other elements into another crystal's structure, and relaxing or resizing it with learned potentials"}, "values": {"electron_mass_mₑ": 19, "electron_masses_by_direction_mₑ": {"at 16° from a": 10, "at 17° from [111]": 24, "at 24° from [01−1]": 48}, "electron_density_of_states_mass_mₑ": 7.6, "effective_density_of_conduction_states_at_300_K_per_cm3": 5.2e+20, "conduction_bottom_at": "zone-boundary point k = (0.5, 0.5, 0)", "distance_to_the_next_conduction_band_of_its_spin_eV": 0.01, "distance_to_the_conduction_bottom_of_the_other_spin_eV": 4.01, "hole_mass_mₑ": 15, "hole_masses_by_direction_mₑ": {"at 6° from b": 6.5, "at 8° from [10−1]": 34, "at 25° from the normal to the bc plane": "over 50"}, "hole_density_of_states_mass_mₑ": 11, "effective_density_of_valence_states_at_300_K_per_cm3": 9.7e+20, "valence_top_at": "zone-boundary point k = (0.5, 0.5, −0.5)", "distance_to_the_next_valence_band_of_its_spin_eV": 0.01, "distance_to_the_valence_top_of_the_other_spin_eV": 0.05}, "ground_state": {"method": "r²SCAN", "program": "dft", "energy_above_hull_meV_per_atom": 0, "magnetic_order": "ferromagnetic", "kind_of_order_is_decided_in_this_method": false}, "notes_on_the_results": {"notes": ["Holes, whose edge lies at the zone-boundary point k = (0.5, 0.5, −0.5): 6.55 mₑ at 6° from b, 34.1 at 8° from [10−1] and 60 at 25° from the normal to the bc plane, with a harmonic mean of 15.1. Their density-of-states mass, that of one band with both spins which would hold as many carriers as all their valleys do, is 11.4 mₑ. At the edge's own wavevector, the next band of its spin lies 0.13 eV lower. Among the states within 0.1 eV of the edge, that vertical distance falls to about 0.01 eV. The other spin's edge lies about 0.05 eV lower.", "HSE06 puts the valence top at zone-boundary point k = (0, 0, 0.5), so the holes' masses may differ from these.", "The gap of these bands, 0.42 eV, is well under HSE06's, 2.74, so their edges may be other states than the real ones, or have other shapes.", "The remaining notes are on the crystal's structure and ground state.", "Its Eu has a moment of about 6 μB, which marks it as trivalent, or nearly so. The real trivalent ion has no moment in its ground state, since its orbital moment, which is left out here, cancels its spin. r²SCAN also puts its one empty majority-spin 4f level at or just above the Fermi level, which closes any real gap or makes it far too narrow.", "The magnetic order is undecided, since the lowest states are too close to rank with confidence."], "on_the_method": {"known_error": "We have no test on magnets or on bands as narrow as its electrons' and holes', whose masses depend strongly on the functional, and whose real carriers often hop as small polarons."}}, "run_times": {"this_property": ["r²SCAN single point with band energies, 5 runs (24 atoms, 140 k-points, spin-polarised): from 60 s (bands at 55 k-points) to 2.2 min (bands at 320 k-points) on 16 vCPUs (Intel Xeon), summing to 7.6 min.", "BoltzTraP2, band interpolation and Boltzmann transport (24 atoms, 19 bands, 408 irreducible k-points): 12 s on 4 vCPUs (AMD EPYC).", "Together these used 2.0 vCPU-hours."]}}